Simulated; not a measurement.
{"formula": "CaGa2S4", "space_group": "Fddd", "property": "point defect", "of": {"defect": "Ga on S's site", "site": ["S", "32h", 0.0008, 0.3439, 0.4986]}, "method": {"name": "HSE06 supercell at one k-point, with the atoms held where r²SCAN left them after a search in PBEsol, and corrected for its size", "program": "VASP 6.6.1, with our DFT code for the band gap and the permittivities, and pydefect 0.10.1 for the correction"}, "notes": ["The remaining notes are on the crystal's structure and ground state.", "The gap in r²SCAN is typically 20 to 30% too narrow, by our tests."], "caution": "Some of these results are doubtful; see the notes after them.", "values": {"host_band_gap_eV": 3.95, "stable_charges": [3, 1, -1, -2, -3], "further_charges_may_be_stable": true, "transition_levels": [{"charges": "+3/+1", "above_valence_band_eV": 1.31, "below_conduction_band_eV": 2.64}, {"charges": "+1/-1", "above_valence_band_eV": 2.6, "below_conduction_band_eV": 1.35}, {"charges": "-1/-2", "above_valence_band_eV": 3.04, "below_conduction_band_eV": 0.91}, {"charges": "-2/-3", "above_valence_band_eV": 3.88, "below_conduction_band_eV": 0.07}]}, "structure": {"origin_choice": 2, "cell": {"a": 12.15, "b": 20.129, "c": 20.23}, "sites": [["Ca", "8a", 0.125, 0.125, 0.125], ["Ca", "8b", 0.125, 0.125, 0.625], ["Ca", "16g", 0.125, 0.125, 0.3728], ["Ga", "32h", 0.0861, 0.3043, 0.2498], ["Ga", "32h", 0.1243, 0.2617, 0.7507], ["S", "32h", 0.0008, 0.3439, 0.4986], ["S", "32h", 0.0015, 0.2502, 0.6653], ["S", "32h", 0.0014, 0.0002, 0.9147], ["S", "32h", 0.0158, 0.0814, 0.7512]], "relaxed_in": "r²SCAN", "starting_structure": "a calculated one from the Materials Project"}, "ground_state": {"method": "r²SCAN", "program": "our DFT code", "energy_above_hull_meV_per_atom": 0, "magnetic_order": "none"}, "notes_on_the_results": {"notes": ["Charges from +3 to −3 were calculated, in a supercell of 56 atoms whose images lie 11.8 Å apart. There, at one mean-value k-point, away from Γ, VASP relaxed 26 defect structures with PBEsol, and then, with r²SCAN, the best at each charge that the defect held. A relaxation stops, often at its first step in the second functional, once it is predicted to gain under 4 meV more in the first or 8 meV in the second, and that gain is counted. One that runs out of steps may have up to 50 meV left. The size correction (after Kumagai and Oba) uses a static permittivity of 8.9 to 11.3 by axis. Of three sites it is on the one that is lowest at a charge of −3, by 0.11 and 0.18 eV in PBEsol. Its other charges were started only there, and on another site its levels may differ. Of the four sites that S has, only three were calculated.", "VASP then ran HSE06 on seven of the defect's structures and on the perfect cell, with the atoms held. Those are the states that were stable in r²SCAN or might become so, and the hybrid hasn't tested any other charge. The valence-band top is the perfect cell's highest level, moved by r²SCAN's step from its k-point to the true top, and the gap of 4.0 eV is HSE06's by our DFT code.", "As the Fermi level rises through the gap, the defect's charge seems to go from +3 to +1, then −1, then −2, then −3. (+3/+1) lies 1.31 eV above the valence-band top and 2.64 eV below the conduction-band bottom. It takes more than one electron at once, but there the charge +2 lies 0.00 eV higher, so near that a negative U isn't shown. (+1/−1) lies 2.60 eV above the valence-band top and 1.35 eV below the conduction-band bottom. It takes more than one electron at once (negative U), and there the charge 0 lies 0.27 eV higher. (−1/−2) lies 3.04 eV above the valence-band top and 0.91 eV below the conduction-band bottom. (−2/−3) lies 3.88 eV above the valence-band top and 0.07 eV below the conduction-band bottom.", "Counting from the valence-band top, the study from r²SCAN's energies, in the same gap, has (+3/+2) at 1.22 eV; (+2/+1) at 1.27 eV; (+1/−1) at 2.55 eV; (−1/−2) at 2.90 eV; (−2/−3) at 3.80 eV.", "At a charge of −3, it has 3 Ga at 2.32 to 2.39 Å and 1 Ca at 2.84 Å, where S had 2 Ga at 2.25 to 2.30 Å and 2 Ca at 3.00 Å (of which 1 Ca is now 3.36 Å away), and lies 0.5 Å off the site, and one Ga atom has moved 1.3 Å towards the defect's site. At a charge of −2, with one unpaired electron and 57% of the atoms' spin on one Ga, it has 3 Ga at 2.33 to 2.40 Å and 2 Ca at 3.08 to 3.12 Å, where S had 2 Ga at 2.25 to 2.30 Å and 2 Ca at 3.00 Å, and one Ga atom has moved 1.1 Å towards the defect's site. At a charge of −1, it has 3 Ga at 2.37 to 2.63 Å and 1 Ca at 3.01 Å, where S had 2 Ga at 2.25 to 2.30 Å and 2 Ca at 3.00 Å (of which 1 Ca is now 3.57 Å away), and lies 0.7 Å off the site. At a charge of +1, it has 2 S at 2.34 to 2.78 Å and 2 Ga at 2.45 to 2.51 Å, where S had 2 Ga at 2.25 to 2.30 Å and 2 Ca at 3.00 Å (of which 2 Ca are now 3.43 to 4.85 Å away), and lies 1.7 Å off the site, and one Ga atom has moved 1.1 Å off its site. At a charge of +3, it has 2 S at 2.25 to 2.39 Å and 1 Ga at 2.42 Å, where S had 2 Ga at 2.25 to 2.30 Å and 2 Ca at 3.00 Å (of which 2 Ca are now 3.75 to 5.20 Å away and 1 Ga is now 4.11 Å away), and lies 2.1 Å off the site, and one Ga atom has moved 1.2 Å off its site.", "That near the conduction-band bottom, and at so high a charge, (−2/−3) may not lie in the gap at all, given the error of the correction for the cell's size.", "No charge more positive than +3 was calculated, though it may reach one, so a level may be missing. At a charge of +3 it has moved so far that it is really an interstitial beside a vacancy. Only the nearest neighbours are listed, so longer bonds may be left out.", "The study in r²SCAN has these doubts, which the hybrid hasn't tested. A separate search, for the crystal's doping limits, found this defect lower, with a formation energy at the valence-band top of 5.75 eV at a charge of −1, though perhaps on another site. So a stable charge or a level may be missing or wrong here.", "In the study in r²SCAN, the last electron at a charge of −3 is bound hardly more deeply, if at all, than one that traps itself in the perfect crystal, which gains perhaps 0.17 eV with its self-interaction avoided. So it may belong or pass to the host, and that charge may not be stable. HSE06 often makes so wide a gap too narrow, by a few tenths of an eV or, in the widest, by over 2 eV, so levels may lie further from one edge or both than is given, and one just inside the true gap may be missed."], "on_the_method": {"known_error": "This sort of defect wasn't checked systematically, but donors' levels deeper than 0.1 eV were 0.3 eV from measured ones on average, and anion vacancies' 0.5 eV."}}, "run_times": {"this_property": ["Our DFT code, r²SCAN single point (56 atoms, 2×2×2 k-mesh): 32 s on 4 vCPUs (AMD EPYC).", "Our DFT code, HSE06 single point with band energies (56 atoms, 4 k-points, bands at 4 k-points): 9.2 min on 32 vCPUs (AMD EPYC).", "Our DFT code, r²SCAN single point with band energies (56 atoms, 3×3×3 k-mesh, bands at 4 k-points): 23 s on 16 vCPUs (AMD EPYC).", "Our DFT code, r²SCAN DFPT Γ-point phonons, permittivity and Born charges with their ground state (56 atoms, 2×2×2 k-mesh, further k-points of its own for the field's response): 4.0 min on 16 vCPUs (AMD EPYC).", "pydefect, finite-size charge corrections, 35 runs: 2 to 3 s each on 4 vCPUs, summing to 76 s.", "Its runs, timed or not, include those on the perfect crystal, and the semilocal search for the defect's structures."]}}